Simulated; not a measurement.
{"formula": "Sr2YFe2AlO7", "space_group": "Ima2", "property": "band gap", "method": {"name": "HSE06, without phonons or spin–orbit coupling", "program": "dft", "known_error": "In our tests on 44 magnetic insulators of 3d metals, HSE06 missed the measured gap, mostly an edge of absorption, by 0.7 eV on average, and was usually too wide."}, "notes": ["Coordinates of k are in the reciprocal axes of the conventional cell.", "The remaining notes are on the crystal's structure and ground state.", "r²SCAN+U can choose the wrong magnetic order, or give one to a crystal that really has none."], "caution": "The crystal's structure or ground state is in some doubt; see the notes after the results.", "values": {"band_gap_eV": 2.33, "gap_type": "indirect", "valence_top_at": "zone-boundary point k = (0.5, 0.5, 0)", "conduction_bottom_at": "Γ", "least_direct_gap_eV": 2.47, "least_direct_gap_at": "Γ", "sizes_of_the_largest_moments_within_atomic_spheres_μB": {"Fe": 3.3}}, "structure": {"cell": {"a": 21.856, "b": 5.763, "c": 5.529}, "sites": [["Sr", "8c", 0.1558, 0.0207, 0], ["Y", "4a", 0, 0, 0.0243], ["Fe", "8c", 0.0812, 0.5049, 1.0072], ["Al", "4b", 0.25, 0.5719, 0.0086], ["O", "4b", 0.25, 0.6803, 0.3119], ["O", "8c", 0.063, 0.2017, 0.7775], ["O", "8c", 0.0724, 0.7037, 0.7208], ["O", "8c", 0.1806, 0.0693, 0.4604]], "relaxed_in": "r²SCAN+U (U = 2.5 eV on Fe)", "starting_structure": "a calculated one from the Materials Project"}, "ground_state": {"method": "r²SCAN+U", "program": "dft", "energy_above_hull_meV_per_atom": 62, "band_gap_eV": 1.82, "magnetic_order": "antiferromagnetic"}, "notes_on_the_results": {"notes": ["The remaining notes are on the crystal's structure and ground state.", "The lowest calculated mixture of competing phases rests on the fitted energy of Fe, with which that metal's compounds are usually off by 0.1 eV for each of its atoms, and seldom by over 0.3. Alloys and other metal-rich compounds of Fe are left out in r²SCAN+U, and one of them might lower the mixture."]}, "run_times": {"this_property": ["HSE06 single point with band energies (26 atoms, 25 k-points, bands at 4 k-points, spin-polarised): 1.9 min on 16 vCPUs (AMD EPYC)."]}}